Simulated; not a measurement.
{"formula": "TaCrIr2", "space_group": "P4/mmm", "property": "altermagnetism and spin splitting", "method": {"name": "r²SCAN", "program": "dft", "known_error": "Its classing of a given order agreed with a second analysis for all 137 antiferromagnets in our tests, so it is as sure as the calculated order and structure."}, "notes": ["The values leave out spin–orbit coupling.", "The remaining notes are on the crystal's structure and ground state.", "r²SCAN puts the magnetic metals Cr, Fe and Co too low in energy beside many of their compounds, so one that has been made can seem unstable, most of all where that element is among its competing phases.", "r²SCAN can give a metal moments that are too large, or that the real one lacks, and can choose the wrong order."], "caution": "The crystal's structure or ground state is in some doubt; see the notes after the results.", "values": {"is_altermagnet": false, "largest_spin_moment_within_a_sphere_μB": 2.86}, "structure": {"cell": {"a": 4, "c": 3.71}, "sites": [["Ta", "1a", 0, 0, 0], ["Cr", "1c", 0.5, 0.5, 0], ["Ir", "2e", 0, 0.5, 0.5]], "relaxed_in": "r²SCAN", "starting_structure": "a calculated one from the Alexandria database"}, "ground_state": {"method": "r²SCAN", "program": "dft", "energy_above_hull_meV_per_atom": 6, "magnetic_order": "antiferromagnetic"}, "notes_on_the_results": {"notes": ["In the calculated order, spins are parallel out to 3.71 Å, and opposed in half of the Cr–Cr pairs at 4.00 Å and in half at 5.46 Å. The real crystal's pattern can be another.", "It isn't an altermagnet, since a translation takes one spin's atoms to the other's, which makes the two spins' bands the same at every k-point. None of the orders that were searched is one.", "The remaining notes are on the crystal's structure and ground state.", "In its magnetic order, a distortion strains the crystal by up to 0.4%, which is averaged out in the structure that is given."]}}